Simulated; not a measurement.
{"formula": "K4ZnP2", "space_group": "R-3m", "property": "spin–orbit splittings at the band edges", "method": {"name": "r²SCAN with spin–orbit coupling", "program": "dft", "known_error": "In our tests on 11 semiconductors with no atom heavier than tellurium, r²SCAN's split-off energies were typically 5% under the measured ones (in Carrier and Wei, arXiv:cond-mat/0403409), while its gaps are usually too narrow, and its spin splittings have had only one test against measurement (Sakano et al., arXiv:1205.3005)."}, "notes": ["The bands, and so the gap, were made self-consistent with spin–orbit coupling, with no atom moved.", "The crystal has an inversion, which with time reversal keeps every level twofold, so no band's spins are split.", "Coordinates of k are in the reciprocal axes of the conventional cell.", "The remaining notes are on the crystal's structure and ground state.", "The gap in r²SCAN+rVV10 is typically 20 to 30% too narrow, by our tests."], "structure": {"cell": {"a": 5.591, "c": 25.972}, "sites": [["K", "6c", 0, 0, 0.2084], ["K", "6c", 0, 0, 0.384], ["Zn", "3a", 0, 0, 0], ["P", "6c", 0, 0, 0.0844]], "relaxed_in": "r²SCAN+rVV10", "starting_structure": "a measured one from the Crystallography Open Database"}, "values": {"r²SCAN_gap_without_the_coupling_eV": 1.39, "r²SCAN_gap_with_the_coupling_eV": 1.39, "valence_top_at": "near k = (0, 0.47, 0.61)", "conduction_bottom_at": "Γ", "valence_spin_splitting_meV": 0, "valence_spin_splitting_coefficient_α_eV_Å": 0, "conduction_spin_splitting_meV": 0, "conduction_spin_splitting_coefficient_α_eV_Å": 0}, "ground_state": {"method": "r²SCAN+rVV10", "program": "dft", "energy_above_hull_meV_per_atom": 0, "magnetic_order": "none"}, "notes_on_the_results": {"notes": ["Without the coupling, neither edge is a threefold level that lies clear of the other bands, so no split-off energy is given."]}, "run_times": {"this_property": ["r²SCAN single point, 2 runs (7 atoms): 6 s (49 k-points) and 10 s (196 k-points) on 4 vCPUs (AMD EPYC).", "r²SCAN single point with band energies, 2 runs (7 atoms, 49 k-points): 6 s (bands at 8 k-points) and 8 s (bands at 36 k-points) on 4 vCPUs (AMD EPYC).", "r²SCAN+SOC single point with band energies (7 atoms, 49 k-points, with a search for the band edges over many further k-points): 9 s on 16 vCPUs (AMD EPYC).", "Together these used 4.4 vCPU-minutes."]}}